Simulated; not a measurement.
{"formula": "Li2CuNbS4", "space_group": "Pmn2_1", "property": "orbital make-up of the electronic states", "method": {"name": "r²SCAN, with Löwdin's projections of the states", "program": "our DFT code", "known_error": "In our tests on 61 crystals, our DFT code and VASP agreed within 0.05 eV on a centre and 1 point on a share nine times in ten, but another choice of orbitals often changes a share by 10 to 60% of itself, and typically moves a centre by 0.1 eV, or by 0.3 for an early metal's d and 0.7 for a metal's p."}, "notes": ["Our DFT code projects the states on free atoms' orbitals, made orthogonal by Löwdin's method, and our own script averages over energy, so counts and shares are approximate.", "A shell's centre is the mean energy of the middle 80% of its filled states, over all its element's atoms, and its marks are the means around their 10% and 90% points. Its count includes its share of the bonds, so a formally empty shell has one too.", "Energies are from the valence-band top, and states are counted down to −12 eV, or −17 for Nb 4d and S 3p. A shell may have gaps between its marks, so its centre is a mean and needn't be a level. Weight in a distant band can pull a mark far out, and the centre too.", "The shares of the highest filled and the lowest empty state are means over any states that are degenerate with them. Those within 0.3 eV can differ, since a flatter band nearby can outweigh that state.", "The rest of the states lies in shells that aren't named, such as most elements' outer s, or in no orbital, as between the atoms. Most metals' empty p shells aren't projected on, so their neighbours' counts and shares take in part of that weight.", "The remaining notes are on the crystal's structure and ground state.", "r²SCAN puts Cu's and Ag's filled d levels too high, so such a compound's gap is typically 0.6 to 1.1 eV too narrow, and can close."], "structure": {"cell": {"a": 7.624, "b": 6.822, "c": 6.341}, "sites": [["Li", "4b", 0.25, 0.1687, 0], ["Cu", "2a", 0, 0.3407, 0.4971], ["Nb", "2a", 0, 0.665, 0.002], ["S", "2a", 0, 0.3533, 0.1357], ["S", "2a", 0, 0.6514, 0.6424], ["S", "4b", 0.2486, 0.1768, 0.6107]], "relaxed_in": "r²SCAN", "starting_structure": "a calculated one from the Alexandria database"}, "values": {"filled_shells": {"Cu 3d": {"electrons_per_atom": 9.7, "centre_eV": -1.29, "lower_mark_eV": -3.2, "upper_mark_eV": -0.2}, "Nb 4d": {"electrons_per_atom": 3.8, "centre_eV": null, "lower_mark_eV": null, "upper_mark_eV": -0.7}, "S 3p": {"electrons_per_atom": 4.8, "centre_eV": -2.71, "lower_mark_eV": -4.0, "upper_mark_eV": -0.8}}, "shares_within_0.3_eV_of_the_valence_band_top_percent": {"Cu 3d": 53, "S 3p": 40, "Nb 4d": 3, "the rest": 4}, "shares_within_0.3_eV_of_the_conduction_band_bottom_percent": {"Nb 4d": 62, "S 3p": 23, "Cu 3d": 3, "the rest": 13}, "shares_of_the_highest_filled_state_percent": {"Cu 3d": 49, "S 3p": 47, "Nb 4d": 1, "the rest": 3}, "shares_of_the_lowest_empty_state_percent": {"Nb 4d": 64, "S 3p": 19, "Cu 3d": 2, "the rest": 15}}, "ground_state": {"method": "r²SCAN", "program": "our DFT code", "energy_above_hull_meV_per_atom": 35, "magnetic_order": "none"}, "notes_on_the_results": {"notes": ["Part of Nb 4d lies far down, among the s bands, which pull its lower mark down to −8.4 eV, and can pull its centre too, which comes out at −3.11 eV, so neither is given as a value."]}, "run_times": {"this_property": ["Our DFT code, r²SCAN single point with density of states (16 atoms, 4×4×4 k-mesh, 576-point k-mesh for the density of states): 34 s on 16 vCPUs (AMD EPYC)."]}}